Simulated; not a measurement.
{"conductor": "Mo (bcc)", "grain_boundary": "asymmetric 52.2° boundary (3 -4 0)/(2 -11 10) (Σ75)", "guest": "F", "series": ["One F atom in each repeat of the asymmetric 52.2° boundary (3 -4 0)/(2 -11 10) (Σ75) of Mo (bcc)"], "method_of_the_energies": "Plane-wave PAW DFT in our DFT code, at 0 K, without vibrations or spin–orbit coupling. The periodic cell has 296 atoms, and two boundaries about 16 Å apart, which an inversion makes alike. r²SCAN relaxed its atoms (to 0.015 eV/Å, on a coarser mesh, and without the program's test for saddles) and its third vector. The energies are single points on a mesh of 14 k-points in the whole zone, in a single layer along the normal, with a Gaussian smearing of 0.15 eV extrapolated to none, and with the search for lower electronic states on. Those in PBEsol and RPBE are on r²SCAN's structures, scaled evenly to each method's own bulk volume. The plane waves fade out smoothly around 570 eV in r²SCAN, 510 eV in PBEsol and 510 eV in RPBE. The segregation energy is the cost of moving the guest to the boundary from the perfect crystal, so a negative one favours the boundary. In the perfect crystal the guest has the lowest of 3 forms that r²SCAN relaxed, in holes that a learned potential proposed or in an atom's place. That cell is fixed, and has 144 sites and 64 k-points. Any of the host's atoms that are gained or lost count at the bulk's energy. The clean boundary has the same cutoffs and k-points.", "method_of_the_resistance": "Landauer transmission at zero bias between two semi-infinite perfect crystals, from plane-wave PAW DFT in our DFT code, in r²SCAN, PBEsol and LAK (the meta-GGA of Lebeda, Aschebrock and Kümmel), all on one structure. The junction's potential comes from a slab of 437 atoms, with about 15 Å or more of each crystal, k-points that span 38 Å or more, a Gaussian smearing of 0.1 eV and no search for lower electronic states. Each crystal's potential comes from a bulk run of its own. The plane waves fade out smoothly around 570 eV in r²SCAN, 510 eV in PBEsol and 570 eV in LAK. The conductance per area, G, is averaged over the electrons' energies at 300 K, with the atoms at rest, and is summed over 32 inequivalent k-points in r²SCAN, on a fixed mesh of 10×6. With G₁ and G₂ the perfect crystals' ballistic conductances, the specific resistance is 1/G − (1/G₁ + 1/G₂)/2, a formula that takes the arriving electrons' directions to be randomised. 1 fΩ m² is 10⁻¹⁵ Ω m². The junction is one boundary of the periodic cell, cut midway to the next on each side, and not relaxed again. The program's second, refined self-consistent run was left out.", "structure_found_by": "The clean boundary is the lowest that r²SCAN relaxed after a search on learned potentials. The learned potential PET-MAD relaxed one F atom in each of 250 of the boundary's holes, which gave 129 unlike sites that lie within 4 Å of its plane and beside a disturbed atom. This series takes that potential's three lowest, and others spread evenly over its ranks. This one was number 41 from the lowest, and r²SCAN relaxed it, with no annealing. The guests repeat with the cell.", "tests": "For three lone O and C atoms at such boundaries in Ru and Cu, finer meshes at the boundary changed the segregation energy by at most 0.025 eV (2.5%). A finer sum over k-points, with 15 Å of each crystal in place of 11, changed the added resistance by at most 3% of itself. Thicker grains weren't tested with a guest. Without one, grains about 1.7 times as thick changed the resistance by 7% in MoSi2, by 4% in Cu and by under 2% in seven other conductors. On 15 ordered grain boundaries in 11 conductors, 25 Å of each crystal in the slab changed the resistance by at most 0.5%. As a second code, SIESTA with TBtrans repeated 21 of our smaller general boundaries and faults in PBEsol, on the same structures and by the same formula. Of those, 9 had guests, and all were drawn at random. Our DFT code's whole resistance differed from SIESTA's by a median 0.9%, and by at most 19%.", "lab_check": "We found no usable measurement of what a known amount of an impurity adds to a boundary's resistance. On elemental metals' clean boundaries this method missed its lab check, as in earlier studies, since real polycrystals resisted up to several times as much. These energies haven't been compared with measurements.", "geometry": {"chosen": "At random, from the boundaries with unlike planes on the two sides that fit a small periodic cell, are turned by over 15° and lie over 10° from a symmetric one, leaving out those near Σ3 to Σ11. It stands for a general boundary, but isn't a draw from a real film's.", "lower grain": {"plane": "(3 -4 0)", "along_x": "[0 0 -1]"}, "upper grain": {"plane": "(2 -11 10)", "along_x": "[-1 -2 -2]"}, "disorientation_deg": 52.2, "that_smallest_equivalent_rotation's_axis_from_the_boundary's_normal_deg": 90, "sigma": 75, "largest_strain_of_either_grain_in_the_plane_percent": 0.0, "r²SCAN_lattice_constants_A": [3.151, 3.151, 3.151]}, "doubts": ["Some of these results are doubtful; see the notes after them."], "guests_per_nm2": 0.67, "segregation_energy_eV": {"r²SCAN": -2.49, "PBEsol": -2.29, "RPBE": -2.15}, "resistance": {"r²SCAN": {"specific_resistance_fOhm_m2": 0.981, "conductance_per_fOhm_m2": 0.5464, "perfect_crystal's_ballistic_conductance_per_fOhm_m2": {"lower grain": 1.19, "upper grain": 1.17}, "percent_of_channels_reflected": {"lower grain": 54.0, "upper grain": 53.2}, "percent_that_must_reflect_for_want_of_a_channel_at_the_same_wavevector_of_this_cell": {"lower grain": 6.0, "upper grain": 4.0}, "change_in_the_resistance_on_every_other_k_point_percent": 0.1}, "PBEsol": {"specific_resistance_fOhm_m2": 0.945, "conductance_per_fOhm_m2": 0.5658, "perfect_crystal's_ballistic_conductance_per_fOhm_m2": {"lower grain": 1.22, "upper grain": 1.21}, "percent_of_channels_reflected": {"lower grain": 53.8, "upper grain": 53.1}, "percent_that_must_reflect_for_want_of_a_channel_at_the_same_wavevector_of_this_cell": {"lower grain": 5.0, "upper grain": 4.0}, "change_in_the_resistance_on_every_other_k_point_percent": 0.2}, "LAK": {"specific_resistance_fOhm_m2": 1.03, "conductance_per_fOhm_m2": 0.523, "perfect_crystal's_ballistic_conductance_per_fOhm_m2": {"lower grain": 1.15, "upper grain": 1.13}, "percent_of_channels_reflected": {"lower grain": 54.3, "upper grain": 53.6}, "percent_that_must_reflect_for_want_of_a_channel_at_the_same_wavevector_of_this_cell": {"lower grain": 6.0, "upper grain": 4.0}, "change_in_the_resistance_on_every_other_k_point_percent": 0.0}}, "its_range_across_methods_as_percent_of_their_mean": 8.8, "resistivity_that_one_such_boundary_across_a_line_every_10_nm_would_add_uOhm_cm": {"r²SCAN": 9.81, "PBEsol": 9.45, "LAK": 10.3}, "the_clean_boundary": {"r²SCAN_energy_J_m2": 2.03, "specific_resistance_fOhm_m2": {"r²SCAN": 0.945, "PBEsol": 0.906, "LAK": 0.999}}, "added_resistance": {"fOhm_m2": {"r²SCAN": 0.036, "PBEsol": 0.039, "LAK": 0.033}, "as_percent_of_the_clean": {"r²SCAN": 3.9, "PBEsol": 4.3, "LAK": 3.3}, "agreement": "Every method has the resistance rise.", "fOhm_m2_on_every_other_k_point": {"r²SCAN": 0.04, "PBEsol": 0.041, "LAK": 0.035}}, "the_boundary": {"about": "In r²SCAN, against the perfect crystal with as many atoms. An atom is disturbed if its dozen or so nearest neighbours lie, as a root mean square, over 0.27 Å from their places on either side. Those counts, the distances and the holes are of the host's atoms alone. A guest's neighbours reach to 1.25 times its shortest bond to another element, allowing for the atoms' sizes.", "guests": [{"height_over_the_boundary's_plane_A": 1.0, "neighbours_A": [["Mo", 2.09], ["Mo", 2.09], ["Mo", 2.11], ["Mo", 2.2]], "Voronoi_volume_A3": 13.9, "Bader_charge_e": -0.81}], "the_guest_in_the_bulk": {"sort": "in an atom's place", "neighbours_A": [["Mo", 2.16], ["Mo", 2.32], ["Mo", 2.32], ["Mo", 2.33], ["Mo", 2.34]], "Voronoi_volume_A3": 14.8, "Bader_charge_e": -0.79}, "farthest_that_a_host_atom_moved_A": 0.51, "with_the_guests": {"repeat's_area_A2": 148.9, "excess_volume_A3_per_A2": 0.3, "disturbed_atoms_per_nm2": 31.6, "thickness_of_their_layer_A": 5.3, "change_in_pairs_within_3.8_A_per_nm2": {"Mo–Mo": -11.4}, "shortest_distances_A": {"Mo–Mo": {"here": 2.44, "in_the_bulk": 2.73}}, "roomiest_hole's_distance_to_its_atoms_A": {"here": 2.35, "in_the_bulk": 1.76}}, "clean": {"repeat's_area_A2": 148.9, "excess_volume_A3_per_A2": 0.23, "disturbed_atoms_per_nm2": 31.6, "thickness_of_their_layer_A": 5.2, "change_in_pairs_within_3.8_A_per_nm2": {"Mo–Mo": -7.4}, "shortest_distances_A": {"Mo–Mo": {"here": 2.39, "in_the_bulk": 2.73}}, "roomiest_hole's_distance_to_its_atoms_A": {"here": 2.23, "in_the_bulk": 1.76}}}, "structure": {"repeat_in_the_plane_A": [[9.4523, 0.0, 0.0], [-3.1508, 15.7539, 0.0]], "lower_crystal": {"fills_the_heights_below_A": -0.158, "vectors_A": [[-3.1508, 0.0, 0.0], [0.0, -15.7539, 0.0], [1.5754, -2.2055, 0.3151]], "atoms_A": [["Mo", 4.726, 7.877, 0.0]]}, "atoms_between_A": [["Mo", 4.723, 7.877, 0.0], ["Mo", 1.579, 7.877, 0.0], ["Mo", -1.575, 7.877, 0.0], ["Mo", 6.323, 5.668, 0.291], ["Mo", 0.03, 5.667, 0.296], ["Mo", 3.176, 5.672, 0.3], ["Mo", 1.613, 3.461, 0.602], ["Mo", 4.757, 3.461, 0.604], ["Mo", 7.911, 3.456, 0.609], ["Mo", 0.012, 1.249, 0.929], ["Mo", 6.311, 1.248, 0.93], ["Mo", 3.168, 1.249, 0.932], ["Mo", 4.702, 14.808, 1.275], ["Mo", -1.593, 14.808, 1.275], ["Mo", 1.555, 14.81, 1.287], ["Mo", 6.259, 12.623, 1.597], ["Mo", -0.041, 12.625, 1.603], ["Mo", 3.105, 12.613, 1.605], ["Mo", -1.617, 10.413, 1.891], ["Mo", 4.687, 10.41, 1.913], ["Mo", 1.537, 10.404, 1.918], ["Mo", 6.285, 8.184, 2.201], ["Mo", 0.006, 8.18, 2.203], ["Mo", 3.153, 8.189, 2.218], ["Mo", 7.916, 5.98, 2.499], ["Mo", 1.622, 5.976, 2.516], ["Mo", 4.757, 5.989, 2.52], ["Mo", 6.355, 3.796, 2.791], ["Mo", 0.062, 3.786, 2.793], ["Mo", 3.206, 3.797, 2.799], ["Mo", 1.612, 1.56, 3.1], ["Mo", 4.763, 1.564, 3.114], ["Mo", 7.903, 1.543, 3.115], ["Mo", 6.253, 15.112, 3.501], ["Mo", 3.096, 15.101, 3.528], ["Mo", -0.041, 15.105, 3.534], ["Mo", -1.654, 12.947, 3.81], ["Mo", 4.643, 12.969, 3.821], ["Mo", 1.493, 12.969, 3.844], ["Mo", -0.082, 10.754, 4.077], ["Mo", 6.216, 10.747, 4.078], ["Mo", 3.07, 10.723, 4.108], ["Mo", -1.604, 8.499, 4.337], ["Mo", 1.608, 8.459, 4.414], ["Mo", 4.709, 8.491, 4.444], ["Mo", 6.377, 6.274, 4.716], ["Mo", 0.086, 6.241, 4.736], ["Mo", 3.225, 6.282, 4.785], ["Mo", 8.002, 4.067, 4.979], ["Mo", 4.849, 4.124, 5.004], ["Mo", 1.707, 4.094, 5.026], ["Mo", 0.124, 1.883, 5.186], ["Mo", 3.268, 1.894, 5.192], ["Mo", 6.391, 1.884, 5.197], ["Mo", -1.74, 15.412, 5.75], ["Mo", 4.519, 15.387, 5.871], ["Mo", 1.388, 15.391, 5.981], ["Mo", 6.095, 13.316, 6.102], ["Mo", 2.911, 13.248, 6.117], ["Mo", -0.227, 13.279, 6.175], ["Mo", 4.549, 11.09, 6.221], ["Mo", 1.395, 11.02, 6.224], ["Mo", -1.776, 11.089, 6.238], ["Mo", -0.071, 8.767, 6.366], ["Mo", 6.274, 8.766, 6.504], ["Mo", 3.197, 8.75, 6.672], ["Mo", 8.01, 6.581, 6.748], ["Mo", 4.906, 6.547, 7.113], ["Mo", 6.557, 4.349, 7.182], ["Mo", 3.43, 4.315, 7.233], ["Mo", 8.19, 1.958, 7.242], ["Mo", 1.742, 6.413, 7.259], ["Mo", 0.271, 4.201, 7.277], ["Mo", 1.962, 1.922, 7.285], ["Mo", 5.111, 2.175, 7.34], ["Mo", 1.206, 8.921, 8.443], ["Mo", -1.484, 9.646, 8.451], ["Mo", 2.72, 11.169, 8.468], ["Mo", 5.309, 10.302, 8.493], ["Mo", 4.268, 13.346, 8.506], ["Mo", 6.873, 12.531, 8.537], ["Mo", 0.046, 11.827, 8.539], ["Mo", 1.57, 14.058, 8.613], ["Mo", -1.074, 14.819, 8.642], ["Mo", 5.759, 15.529, 8.753], ["F", 8.061, 6.597, 8.84], ["Mo", 6.233, 0.438, 9.016], ["Mo", 3.501, 1.179, 9.265], ["Mo", 0.752, 2.061, 9.444], ["Mo", 7.624, 2.865, 9.469], ["Mo", 4.997, 3.526, 9.59], ["Mo", 2.352, 4.244, 9.607], ["Mo", 4.015, 6.431, 9.73], ["Mo", -0.172, 5.012, 9.757], ["Mo", 6.456, 5.686, 9.827], ["Mo", 1.51, 7.114, 10.193], ["Mo", 5.7, 8.597, 10.305], ["Mo", -1.047, 8.011, 10.368], ["Mo", 3.149, 9.371, 10.464], ["Mo", 0.528, 10.174, 10.648], ["Mo", -2.115, 10.888, 10.68], ["Mo", 4.721, 11.61, 10.714], ["Mo", 2.096, 12.371, 10.787], ["Mo", -0.563, 13.089, 10.849], ["Mo", 6.26, 13.825, 10.902], ["Mo", 3.628, 14.541, 11.008], ["Mo", 0.964, 15.241, 11.151], ["Mo", 1.455, 0.223, 11.284], ["Mo", 8.257, 0.96, 11.393], ["Mo", 5.631, 1.688, 11.507], ["Mo", 2.984, 2.422, 11.648], ["Mo", 0.345, 3.189, 11.76], ["Mo", 7.166, 3.917, 11.838], ["Mo", 4.524, 4.64, 11.946], ["Mo", 1.96, 5.372, 12.067], ["Mo", -0.672, 6.115, 12.206], ["Mo", 6.158, 6.839, 12.247], ["Mo", 3.58, 7.585, 12.39], ["Mo", 0.986, 8.343, 12.564], ["Mo", -1.663, 9.089, 12.647], ["Mo", 5.197, 9.812, 12.723], ["Mo", 2.602, 10.559, 12.83], ["Mo", -0.042, 11.316, 12.933], ["Mo", 6.775, 12.049, 13.009], ["Mo", 4.155, 12.771, 13.089], ["Mo", 1.518, 13.501, 13.188], ["Mo", -1.13, 14.234, 13.287], ["Mo", 5.681, 14.955, 13.388], ["Mo", 3.042, 15.679, 13.502], ["Mo", 3.558, 0.66, 13.615], ["Mo", 0.911, 1.387, 13.728], ["Mo", 7.727, 2.12, 13.829], ["Mo", 5.1, 2.856, 13.939], ["Mo", 2.474, 3.587, 14.054], ["Mo", -0.153, 4.329, 14.154], ["Mo", 6.673, 5.06, 14.255], ["Mo", 4.073, 5.803, 14.364], ["Mo", 1.462, 6.542, 14.485], ["Mo", -1.164, 7.278, 14.593], ["Mo", 5.677, 8.021, 14.694], ["Mo", 3.081, 8.767, 14.812], ["Mo", 0.459, 9.513, 14.92], ["Mo", 7.28, 10.25, 15.027], ["Mo", 4.666, 10.986, 15.121], ["Mo", 2.046, 11.723, 15.224], ["Mo", -0.585, 12.46, 15.326], ["Mo", 6.23, 13.19, 15.426], ["Mo", 3.598, 13.918, 15.523], ["Mo", 0.964, 14.644, 15.631], ["Mo", -1.677, 15.373, 15.737]], "upper_crystal": {"fills_the_heights_above_A": 15.79, "vectors_A": [[-9.4523, 0.0, 0.0], [3.1508, -15.7539, 0.0], [-2.6256, 0.7352, 0.105]], "atoms_A": [["Mo", 1.474, -0.381, 15.737]]}}, "notes_on_the_results": {"doubts": ["The guest moved by 1.2 Å from the potential's site, and may now be at another of this series."]}, "run_times": ["relaxations of the guest in the boundary's holes, on the learned potential PET-MAD (296 atoms): 825 s on 32 vCPUs (Intel Xeon).", "r²SCAN relaxation of the boundary with its guest, in our DFT code (296 atoms): 1,955 s on 32 vCPUs (Intel Xeon).", "r²SCAN single points of the grains' perfect crystals, in our DFT code, 2 runs (1 atoms): 6 to 13 s each on one H200.", "r²SCAN relaxation of the clean boundary, in our DFT code (294 atoms): 18 s on one H200.", "relaxations of the guest in the perfect crystal's holes, on the learned potential PET-MAD (145 atoms): 76 s on 32 vCPUs (AMD EPYC).", "r²SCAN relaxation of the guest in the perfect crystal, in our DFT code, 3 runs (144 to 145 atoms): 24 to 29 s each on one H200.", "r²SCAN single point of the perfect supercell, in our DFT code, 2 runs (144 atoms): 13 to 64 s each on one H200.", "r²SCAN single point of the guest in the perfect crystal, in our DFT code (144 atoms): 110 s on one H200.", "PBEsol relaxation of the bulk, in our DFT code (1 atoms): 7 s on 16 vCPUs (AMD EPYC).", "PBEsol single point of the guest in the perfect crystal, in our DFT code (144 atoms): 56 s on one H200.", "PBEsol single point of the perfect supercell, in our DFT code (144 atoms): 38 s on one H200.", "RPBE relaxation of the bulk, in our DFT code (1 atoms): 9 s on 16 vCPUs (AMD EPYC).", "RPBE single point of the guest in the perfect crystal, in our DFT code (144 atoms): 60 s on one H200.", "RPBE single point of the perfect supercell, in our DFT code (144 atoms): 38 s on one H200.", "r²SCAN single point of the bicrystal with its guests, in our DFT code (296 atoms): 210 s on one H100.", "PBEsol single point of the bicrystal with its guests, in our DFT code (296 atoms): 97 s on one H100.", "PBEsol single points of the grains' perfect crystals, in our DFT code (1 atoms): 12 s on one H200.", "RPBE single point of the bicrystal with its guests, in our DFT code (296 atoms): 106 s on one H100.", "RPBE single points of the grains' perfect crystals, in our DFT code (1 atoms): 12 s on one H200.", "r²SCAN single point of the bicrystal, in our DFT code (294 atoms): 183 s on one H200.", "PBEsol single point of the bicrystal, in our DFT code (294 atoms): 83 s on one H200.", "RPBE single point of the bicrystal, in our DFT code (294 atoms): 97 s on one H100.", "r²SCAN transmission in our DFT code (437 atoms): 996 s on one H100.", "PBEsol transmission in our DFT code (437 atoms): 795 s on one H100.", "LAK transmission in our DFT code (437 atoms): 1,043 s on one H100.", "r²SCAN transmission in our DFT code (436 atoms): 541 s on one H200.", "PBEsol transmission in our DFT code (436 atoms): 451 s on one H200.", "LAK transmission in our DFT code (436 atoms): 591 s on one H200.", "r²SCAN relaxation of the boundary with its guests taken out again, in our DFT code (294 atoms): 720 s on 32 vCPUs (Intel Xeon)."]}